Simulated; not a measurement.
{"formula": "Ba2PdAu4Ga3", "space_group": "P-4m2", "property": "Mössbauer parameters", "of": {"nucleus": "197Au"}, "method": {"name": "r²SCAN", "program": "dft", "known_error": "Those of linear gold(I) were 11 to 38% too small, and those of square-planar gold(III) up to 1.9 mm/s off, most of all where the measured one is near zero."}, "notes": ["Spin–orbit coupling is left out, which can move the gradients at and beside Au. In our tests it moved some heavy elements' by next to nothing, and Bi's in Bi₂Se₃ by over half.", "The line was fitted to shifts from −1.47 to +2.45 mm/s, so one outside that range may be further off."], "caution": "Some of these results are doubtful; see the notes after them.", "structure": {"cell": {"a": 4.604, "c": 10.741}, "sites": [["Ba", "2g", 0, 0.5, 0.2425], ["Pd", "1a", 0, 0, 0], ["Au", "1c", 0.5, 0.5, 0.5], ["Au", "1d", 0, 0, 0.5], ["Au", "2g", 0, 0.5, 0.8623], ["Ga", "1b", 0.5, 0.5, 0], ["Ga", "2g", 0, 0.5, 0.6186]], "relaxed_in": "r²SCAN", "starting_structure": "a calculated one from the Alexandria database"}, "values": {"sites": {"Au1": {"isomer_shift_mm_per_s": null, "quadrupole_splitting_mm_per_s": 0.99, "Vzz_1e21_V_per_m2": 9.3, "asymmetry": 0, "Vzz_axis": "along c"}, "Au2": {"isomer_shift_mm_per_s": null, "quadrupole_splitting_mm_per_s": 0.94, "Vzz_1e21_V_per_m2": 8.87, "asymmetry": 0, "Vzz_axis": "along c"}, "Au3": {"isomer_shift_mm_per_s": null, "quadrupole_splitting_mm_per_s": -1.13, "Vzz_1e21_V_per_m2": -10.6, "asymmetry": 0.02, "Vzz_axis": "along c (towards a neighbouring Ga)"}}}, "ground_state": {"method": "r²SCAN", "program": "dft", "energy_above_hull_meV_per_atom": 96, "magnetic_order": "none"}, "notes_on_the_results": {"notes": ["The parameters are for atoms at rest. Velocities are for the γ ray of 77.3 keV. The splitting has the sign of eQVzz, for the ground level's tabulated quadrupole moment Q of +547 mb (Stone, IAEA, INDC(NDS)-0833, 2021). A site's number counts its element's sites in the structure's order.", "At Au1 the isomer shift comes out as +3.97 mm/s.", "At Au1, a coarser mesh of k-points changes the quadrupole splitting by 0.05 mm/s.", "At Au2 the isomer shift comes out as +3.92 mm/s.", "At Au3 the isomer shift comes out as +4.46 mm/s.", "By Löwdin's projections in the DFT code, Au1's d orbitals hold 9.61 electrons, and dxy + dx²−y² − (dxz + dyz)/2 − dz² is −0.01, with z along the axis of Vzz; Au2's d orbitals hold 9.61 electrons, and dxy + dx²−y² − (dxz + dyz)/2 − dz² is −0.01, with z along the axis of Vzz; Au3's d orbitals hold 9.63 electrons, and dxy + dx²−y² − (dxz + dyz)/2 − dz² is +0.02, with z along the axis of Vzz. These counts move charge from anions to cations, so they compare only between sites with like neighbours, and to about 0.03 electron. A positive imbalance makes Vzz more positive, but uneven p orbitals, which aren't counted, often outweigh it.", "The isomer shift is against a source in Pt, from the density at the nucleus by a straight line that is fitted to the measured shifts of 12 sites. It misses those by nearly a fifth of their range, so the shift isn't given as a value."]}, "run_times": {"this_property": ["r²SCAN single point with electric field gradients (10 atoms, 1,690 k-points): 3.2 min on 4 vCPUs (Intel Xeon).", "r²SCAN single point with electric field gradients on a coarser k-mesh as a check (10 atoms, 784 k-points): 75 s on 4 vCPUs (Intel Xeon).", "r²SCAN single point (10 atoms, 384 k-points): 92 s on 4 vCPUs (Intel Xeon).", "Together these used 24 vCPU-minutes."]}}